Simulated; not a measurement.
{"formula": "C32H32Br2N4Pd", "space_group": "P-1", "property": "band gap", "method": {"name": "HSE06, without phonons or spin–orbit coupling, but for the values that name the coupling", "program": "dft", "known_error": ""}, "notes": ["Coordinates of k are in the reciprocal axes of the conventional cell."], "caution": "The crystal's structure or ground state is in some doubt; see the notes after the results.", "values": {"band_gap_eV": 3.69, "gap_type": "indirect", "valence_top_at": "zone-boundary point k = (−0.5, 0.5, 0.5)", "conduction_bottom_at": "zone-boundary point k = (0, 0.5, −0.5)", "least_direct_gap_eV": 3.74, "least_direct_gap_at": "zone-boundary point k = (0, 0.5, −0.5)", "band_gap_with_spin_orbit_eV": 3.66}, "structure": {"cell": {"a": 7.515, "b": 8.935, "c": 11.198, "alpha": 94.86, "beta": 98.6, "gamma": 96.75}, "sites": [["N", "2i", 0.0893, 0.141, 0.7512], ["N", "2i", 0.0937, 0.2057, 0.9576], ["H", "2i", 0.0227, 0.0388, 0.7627], ["H", "2i", 0.0363, 0.3658, 0.0902], ["H", "2i", 0.126, 0.6299, 0.5824], ["H", "2i", 0.0915, 0.2647, 0.2988], ["H", "2i", 0.1129, 0.5739, 0.2892], ["H", "2i", 0.2282, 0.7588, 0.2987], ["H", "2i", 0.2542, 0.3066, 0.1208], ["H", "2i", 0.2824, 0.4368, 0.6814], ["H", "2i", 0.2843, 0.6391, 0.4142], ["H", "2i", 0.3153, 0.6524, 0.1117], ["H", "2i", 0.3029, 0.1, 0.3904], ["H", "2i", 0.29, -0.049, 0.6857], ["H", "2i", 0.3864, 0.944, 0.551], ["H", "2i", 0.4239, 0.7014, 0.7511], ["H", "2i", 0.4364, 0.8075, 0.9621], ["H", "2i", 0.4675, 0.0898, 0.6702], ["Pd", "1a", 0, 0, 0], ["C", "2i", 0.0306, 0.6999, 0.5411], ["C", "2i", 0.0359, 0.7325, 0.422], ["C", "2i", 0.0896, 0.1773, 0.6297], ["C", "2i", 0.0915, 0.241, 0.3923], ["C", "2i", 0.1281, 0.2408, 0.8509], ["C", "2i", 0.1523, 0.3355, 0.0488], ["C", "2i", 0.1732, 0.6733, 0.3525], ["C", "2i", 0.2166, 0.3971, 0.8589], ["C", "2i", 0.2127, 0.1158, 0.5638], ["C", "2i", 0.2291, 0.4567, 0.98], ["C", "2i", 0.2112, 0.1487, 0.4441], ["C", "2i", 0.2875, 0.4832, 0.7746], ["C", "2i", 0.3069, 0.6043, 0.0185], ["C", "2i", 0.3454, 0.0195, 0.6205], ["C", "2i", 0.3665, 0.6312, 0.814], ["C", "2i", 0.3748, 0.6916, 0.9341], ["Br", "2i", 0.2867, 0.0008, 0.1369]], "relaxed_in": "r²SCAN+rVV10", "starting_structure": "a measured one from the Crystallography Open Database"}, "ground_state": {"method": "r²SCAN+rVV10", "program": "dft", "energy_above_hull_meV_per_atom": 159, "band_gap_eV": 2.5, "magnetic_order": "none"}, "notes_on_the_results": {"notes": ["The gap with spin–orbit coupling is HSE06's, less the 0.03 eV that the coupling takes from the gap in r²SCAN on this structure.", "The remaining notes are on the crystal's structure and ground state.", "The crystal's relaxation moved far from the starting structure."]}, "run_times": {"this_property": ["HSE06 single point with band energies (71 atoms, 12 k-points, bands at 7 k-points): 54 s on 32 vCPUs (Intel Xeon).", "r²SCAN single point, 2 runs (71 atoms): 11 s (12 k-points) and 32 s (60 k-points) on 16 vCPUs (Intel Xeon).", "r²SCAN single point with band energies, 2 runs (71 atoms, 12 k-points): 44 s (bands at 66 k-points) and 52 s (bands at 68 k-points) on 16 vCPUs (Intel Xeon).", "r²SCAN+SOC single point with band energies (71 atoms, 12 k-points, with a search for the band edges over many further k-points): 73 s on 16 vCPUs (Intel Xeon).", "Together these used 85 vCPU-minutes.", "Of these, the runs added for a study of the band edges with spin–orbit coupling (methods run: r²SCAN, r²SCAN+SOC) used 57 vCPU-minutes.", "A calculation may also rest on runs that weren't added for it."]}}